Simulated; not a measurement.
{"formula": "La3Al5O12", "space_group": "Ia-3d", "property": "elastic stiffness", "method": {"name": "r²SCAN, from the stresses under strains of about 1% with the atoms relaxed, at 0 K", "program": "dft", "known_error": "In our tests of r²SCAN on semiconductors and insulators without moments, the bulk modulus was typically 6% from the measured one (167 crystals), and the shear modulus 4%, mostly too high (57)."}, "notes": ["The constants are the independent ones, in Voigt's notation.", "The first three moduli are a polycrystal's, as Hill's means of Reuss's and Voigt's bounds, and they give the sound speeds and the Debye temperature. The hydrostatic bulk modulus is a single crystal's, in the limit of zero pressure. The minimum conductivity is Cahill's estimate of what vibrations alone would carry in the same solid fully disordered, at high temperature, and isn't the crystal's.", "An elastically stable crystal can still have unstable vibrations.", "The remaining notes are on the crystal's structure and ground state.", "The gap in r²SCAN is typically 20 to 30% too narrow, by our tests."], "values": {"bulk_modulus_GPa": 172, "shear_modulus_GPa": 94.7, "young_modulus_GPa": 240, "poisson_ratio": 0.27, "elastically_stable": true, "elastic_constants_GPa": {"C11": 308, "C12": 104, "C44": 90.2}, "density_g_per_cm3": 5.18, "hydrostatic_bulk_modulus_GPa": 172, "bulk_modulus_bounds_GPa": [172, 172], "shear_modulus_bounds_GPa": [94.6, 94.9], "universal_anisotropy_index": 0.01, "bulk_over_shear_modulus": 1.82, "young_moduli_along_x_y_z_GPa": [255, 255, 255], "linear_compressibilities_along_x_y_z_per_TPa": [1.94, 1.94, 1.94], "longitudinal_sound_speed_km_per_s": 7.59, "transverse_sound_speed_km_per_s": 4.28, "mean_sound_speed_km_per_s": 4.76, "debye_temperature_K": 620, "minimum_lattice_thermal_conductivity_W_per_m_K": 1.7}, "structure": {"cell": {"a": 12.4}, "sites": [["La", "24c", 0.125, 0, 0.25], ["Al", "16a", 0, 0, 0], ["Al", "24d", 0.375, 0, 0.25], ["O", "96h", 0.0343, 0.0447, 0.6471]], "relaxed_in": "r²SCAN", "starting_structure": "a calculated one from the Materials Project"}, "ground_state": {"method": "r²SCAN", "program": "dft", "energy_above_hull_meV_per_atom": 70, "magnetic_order": "none"}, "run_times": {"this_property": ["r²SCAN relaxation in a fixed cell for the elastic constants, 2 runs (80 atoms, 3×3×3 k-mesh, 5 steps): 62 to 72 s each on 16 vCPUs (AMD EPYC)."]}}